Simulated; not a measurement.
{"formula": "Cu2Ni3Se8", "space_group": "C2/m", "property": "plasma frequency and Fermi velocity", "method": {"name": "r²SCAN", "program": "The DFT code and BoltzTraP2 26.3.1", "known_error": "In our tests on 28 metals, its plasma frequencies missed the measured ones by 13% in the median and were mostly too high, most of all in the magnets Fe and FeSn, at 1.7 and 2.6 times the measured."}, "notes": ["BoltzTraP2 interpolated the bands from 5356 irreducible k-points. The sums over the Fermi surface are at 300 K, without spin–orbit coupling. The plasma frequency is Drude's, unscreened. All electrons are taken to have one mean free path λ, which isn't calculated. Correlations that make electrons heavier are left out."], "values": {"plasma_frequency_eV": 2.86, "rms_fermi_velocity_1e5_m_per_s": 3.8, "resistivity_times_mean_free_path_1e-16_ohm_m2": 24.9, "lowest_plasma_frequency_eV": 2.29, "highest_plasma_frequency_eV": 3.33, "resistivity_times_mean_free_path_along_best_axis_1e-16_ohm_m2": 20.2, "resistivity_times_mean_free_path_along_worst_axis_1e-16_ohm_m2": 31.8}, "structure": {"cell": {"a": 10.772, "b": 7.017, "c": 6.489, "beta": 100.74}, "sites": [["Cu", "4i", 0.2961, 0, 0.9217], ["Ni", "2a", 0, 0, 0], ["Ni", "4h", 0, 0.2473, 0.5], ["Se", "4i", 0.1145, 0, 0.3639], ["Se", "4i", 0.3747, 0, 0.5949], ["Se", "8j", 0.1204, 0.2336, 0.8548]], "relaxed_in": "r²SCAN", "starting_structure": "a calculated one from the Alexandria database"}, "ground_state": {"method": "r²SCAN", "program": "dft", "energy_above_hull_meV_per_atom": 44, "magnetic_order": "none"}, "notes_on_the_results": {"notes": ["The plasma frequency is 3.33 eV at 15° from [101], 2.88 along b and 2.29 at 13° from [10−1], with a root mean square of 2.86. On their own k-mesh, these sums have 0.40 states per eV and atom at the Fermi level.", "The resistivity times λ is 20.2 × 10⁻¹⁶ Ω m² at 21° from [101], 25.3 along b and 31.8 at 8° from [10−1], with a harmonic mean of 24.9."]}, "run_times": {"this_property": ["r²SCAN single point with band energies, 15 runs (13 atoms, 180 k-points): from 18 s (bands at 105 k-points) to 48 s (bands at 893 k-points) on 16 vCPUs (AMD EPYC), summing to 9.3 min.", "BoltzTraP2, band interpolation and Boltzmann transport, 4 runs (13 atoms, 6 bands): from 3 s (105 irreducible k-points) to 13 s (1,791 irreducible k-points) on 4 vCPUs (AMD EPYC), summing to 23 s.", "BoltzTraP2, band interpolation and Boltzmann transport (13 atoms, 6 bands, 5,356 irreducible k-points): 66 s on 32 vCPUs (AMD EPYC).", "Together these used 3.1 vCPU-hours."]}}